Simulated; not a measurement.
{"formula": "Cs2Li2TiTe4", "space_group": "C222", "property": "relaxed structure and formation energy", "method": {"name": "r²SCAN+rVV10", "program": "dft"}, "notes": ["A learned potential took the relaxation's first steps, and DFT finished it. No distortion of lower symmetry was looked for, except any that an order of spins or orbitals brings, so the crystal may be unstable against one.", "The values with spin–orbit coupling rest on a further run, with no atom moved. All the others leave it out.", "The hull is built from a list of measured and predicted phases of these elements, in the same method. Most of those were relaxed by a learned potential and then loosely by DFT, which in a few left the potential's cell as it was.", "In our tests the cohesive energies of 22 transition metals missed by 0.4 eV per atom on average, and a compound carries its elements' errors in proportion.", "A label such as Li1 counts that element's sites, in the structure's order.", "The formation energy is relative to bcc Cs, bcc Li, ω-Ti (lower in r²SCAN+rVV10 than its usual form) and trigonal Te.", "The gap in r²SCAN+rVV10 is typically 20 to 30% too narrow, by our tests."], "values": {"formation_energy_eV_per_atom": -1.192, "energy_above_hull_meV_per_atom": 0, "cohesive_energy_eV_per_atom": 3.38, "band_gap_eV": 1.43, "gap_is_direct": false, "least_direct_gap_eV": 1.52, "density_g_per_cm3": 4.31, "volume_Å3_per_atom": 35.88, "magnetic_order": "none", "formation_energy_with_spin_orbit_eV_per_atom": -1.187, "band_gap_with_spin_orbit_eV": 1.4, "least_direct_gap_with_spin_orbit_eV": 1.5, "dimensions_of_bonding": 3, "is_polar": false, "nearest_neighbours_Å": {"Ti–Te": 2.61, "Li–Te": 2.77, "Cs–Te": 3.89}, "neighbours": {"Cs": "8 Te at 3.89 to 4.10 Å [CsTe₈ cube]", "Li1": "4 Te at 2.77 Å and 2 Ti at 3.32 Å [LiTe₄ tetrahedron, angles 100 to 116°]", "Li2": "4 Te at 2.78 Å and 2 Ti at 3.31 Å [LiTe₄ tetrahedron, angles 100 to 116°]", "Ti": "4 Te at 2.61 Å and 4 Li (2 at 3.31 and 2 at 3.32 Å) [TiTe₄ tetrahedron]", "Te": "1 Ti at 2.61 Å, 2 Li at 2.77 and 2.78 Å and 4 Cs at 3.89 to 4.10 Å"}, "lowest_mixture_of_other_formulas": [{"formula": "Cs2TiTe3", "space_group": "Cmcm", "share_of_atoms": 0.667, "formation_energy_eV_per_atom": -1.151, "structure_is_by_analogy": true}, {"formula": "Li2Te", "space_group": "Fm-3m", "share_of_atoms": 0.333, "formation_energy_eV_per_atom": -1.178, "structure_is_from": "the Materials Project"}], "energy_above_that_mixture_meV_per_atom": -32}, "structure": {"cell": {"a": 6.633, "b": 14.724, "c": 6.613}, "sites": [["Cs", "4k", 0.25, 0.25, 0.2655], ["Li", "2a", 0, 0, 0], ["Li", "2c", 0.5, 0, 0.5], ["Ti", "2b", 0, 0.5, 0], ["Te", "8l", 0.2311, 0.4, 0.7706]], "relaxed_in": "r²SCAN+rVV10", "before_relaxation": {"source": "a calculated one, made by putting other elements into a structure from the Materials Project or the Crystallography Open Database and relaxing it with the learned potential PET-OMat", "space_group": "C222", "cell": {"a": 6.69, "b": 15.322, "c": 6.679}, "sites": [["Cs", "4k", 0.25, 0.25, 0.2573], ["Li", "2a", 0, 0, 0], ["Li", "2c", 0.5, 0, 0.5], ["Ti", "2b", 0, 0.5, 0], ["Te", "8l", 0.2275, 0.4017, 0.7728]]}}, "notes_on_the_results": {"notes": ["Through its 4 Te, each Li shares edges with 2 Ti, and corners with 4 Li (Li–Te–Li 115°). Through its 4 Te, Ti shares edges with 4 Li. That count leaves out Cs.", "Another structure of this formula, one from our own calculations in space group P4_2/mcm, lies 1 meV per atom above the crystal, which counts as a tie, and has nearly the same volume.", "No moments survive from a start with parallel spins.", "The band gap is indirect, from the zone-boundary point k = (0, 0, 0.5) to Γ. The least direct gap lies at the zone-boundary point k = (0, 0, 0.5). Here k is in the reciprocal axes of the conventional cell."], "on_the_method": {"known_error": "On compounds with a large volume per atom in our tests, it missed measured formation enthalpies by 0.06 eV per atom and volumes by 1.7% on average. Its competing phases and elements may have used any of our builds. Put on one zero, their energies agreed within 0.13 meV per atom in nine of ten, but about one magnetic run in fifty ended in another state."}}, "run_times": {"relaxation_and_ground_state": ["The learned potential PET-MAD, first guess at the structure, which DFT may not use (9 atoms): 13 s on 4 vCPUs (AMD EPYC).", "r²SCAN+rVV10 single point, 2 runs (9 atoms): 14 s (3×3×3 k-mesh) and 32 s (36 k-points, spin-polarised) on 4 vCPUs (Intel Xeon).", "r²SCAN+rVV10 relaxation (9 atoms, 36 k-points, 6 steps): 51 s on 4 vCPUs (Intel Xeon).", "r²SCAN+rVV10 relaxation (9 atoms, 128 k-points, 2 steps): 6 s on 16 vCPUs (AMD EPYC).", "r²SCAN+rVV10 single point with band energies (9 atoms, 36 k-points, bands at 63 k-points): 14 s on 16 vCPUs (Intel Xeon).", "r²SCAN+rVV10 single point with band energies, 2 runs (9 atoms, 36 k-points): 19 s (bands at 7 k-points) and 20 s (bands at 16 k-points) on 4 vCPUs (Intel Xeon).", "r²SCAN+rVV10+SOC single point with band energies (9 atoms, 3×3×3 k-mesh, bands at 10 k-points): 15 s on 16 vCPUs (Intel Xeon).", "Together these used 19 vCPU-minutes."]}}